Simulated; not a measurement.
{"formula": "TlBeBr3", "space_group": "C2/m", "property": "spin–orbit splittings at the band edges", "method": {"name": "r²SCAN with spin–orbit coupling", "program": "dft", "known_error": "In our tests on 11 semiconductors with no atom heavier than tellurium, r²SCAN's split-off energies were typically 5% under the measured ones (in Carrier and Wei, arXiv:cond-mat/0403409), while its gaps are usually too narrow, and its spin splittings have had only one test against measurement (Sakano et al., arXiv:1205.3005)."}, "notes": ["The bands, and so the gap, were made self-consistent with spin–orbit coupling, with no atom moved.", "The crystal has an inversion, which with time reversal keeps every level twofold, so no band's spins are split.", "Coordinates of k are in the reciprocal axes of the conventional cell.", "The remaining notes are on the crystal's structure and ground state.", "Without spin–orbit coupling, the gap in r²SCAN+rVV10 of a halide of Tl or Pb is typically about 10% too narrow.", "With spin–orbit coupling a gap in r²SCAN+rVV10 is usually too narrow, so it needn't be nearer the real one than the gap without."], "caution": "The crystal's structure or ground state is in some doubt; see the notes after the results.", "values": {"r²SCAN_gap_without_the_coupling_eV": 3.91, "r²SCAN_gap_with_the_coupling_eV": 3.53, "valence_top_at": "near k = (0.03, 0.48, 0.44)", "conduction_bottom_at": "zone-boundary point k = (1, 0, 0)", "valence_spin_splitting_meV": 0, "valence_spin_splitting_coefficient_α_eV_Å": 0, "conduction_spin_splitting_meV": 0, "conduction_spin_splitting_coefficient_α_eV_Å": 0}, "structure": {"cell": {"a": 11.22, "b": 9.232, "c": 5.424, "beta": 92.95}, "sites": [["Tl", "4i", 0.1716, 0, 0.7722], ["Be", "4g", 0, 0.3436, 0], ["Br", "4i", 0.3958, 0, 0.2165], ["Br", "8j", 0.1167, 0.2158, 0.2371]], "relaxed_in": "r²SCAN+rVV10", "starting_structure": "a calculated one from the Alexandria database"}, "ground_state": {"method": "r²SCAN+rVV10", "program": "dft", "energy_above_hull_meV_per_atom": 0, "magnetic_order": "none"}, "notes_on_the_results": {"notes": ["Without the coupling, neither edge is a threefold level that lies clear of the other bands, so no split-off energy is given.", "The remaining notes are on the crystal's structure and ground state.", "The crystal's strongest bonds, judged by their lengths, formed layers before its relaxation, and now form a three-dimensional network."]}, "run_times": {"this_property": ["r²SCAN single point, 2 runs (10 atoms): 8 s (30 k-points) and 15 s (147 k-points) on 4 vCPUs (Intel Xeon).", "r²SCAN single point with band energies (10 atoms, 30 k-points, bands at 78 k-points): 5 s on 16 vCPUs (AMD EPYC).", "r²SCAN single point with band energies (10 atoms, 30 k-points, bands at 20 k-points): 11 s on 4 vCPUs (Intel Xeon).", "r²SCAN+SOC single point with band energies (10 atoms, 30 k-points, with a search for the band edges over many further k-points): 8 s on 16 vCPUs (AMD EPYC).", "Together these used 5.7 vCPU-minutes."]}}